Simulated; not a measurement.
{"formula": "BP", "crystal": "BP", "space_group": "F-43m", "property": "how much a point defect lowers the lattice thermal conductivity", "of": {"defect": "Ti between the atoms", "charge": 1, "unpaired_electrons": 3, "masses_amu": {"Ti": 47.9}, "1e20_per_cm3_as_percent_of_the_atoms": 0.12}, "series": ["Defects between the atoms in BP, at a charge of +1, as scatterers of heat", "Ti between the atoms in BP, at each charge, as a scatterer of heat", "Ti between the atoms in different crystals, at a charge of +1, as a scatterer of heat"], "method": {"programs": "VASP 6.6.1 for the forces, phono3py 4.13 for three-phonon scattering and the Boltzmann equation, FourPhonon 1.3 for four-phonon scattering, and our own scripts for the sum over the three lowest branches, isotope scattering (by Tamura's formula), relaxations, force constants and T-matrix", "steps": ["The defect's spin and starting structure were taken from a separate search of ours in VASP, among several structures. By that search's energies in r²SCAN, set against HSE06's band edges, this is its stable charge for Fermi levels from 0.42 to 1.35 eV above the valence-band top, in a gap of 1.96 eV.", "It was relaxed in r²SCAN in supercells of 64 and 216 sites, and from r²SCAN's structure in HSE06 and in PBEsol in 64, each at that method's own lattice constants, in a uniform background charge, with its spin held. Since one k-point can distort a defect in the small supercell, r²SCAN relaxed it there with 4 symmetric ones, and the force that one alone then leaves was taken out of the other two methods' relaxations. Its distances and stretching constants are given for the large supercell in r²SCAN, and for the small one in the other two. ", "In each of those, force constants were calculated for the guest and its first neighbours, and for any far-moved or spin-bearing atoms and their neighbours, by moves of ±0.02 Å, with symmetry used for equivalent atoms. HSE06 and PBEsol take the change from the small supercell to the large one from r²SCAN. Further out, to about 9 Å, the change in the force constants comes from the defect's strain and the pure crystal's third-order constants.", "Each phonon's rate of scattering is the T-matrix's, which holds to all orders for one defect in an endless crystal (after Mingo and others, 2010). It's averaged over the defect's orientations, multiplied by the concentration, and added to the phonon's other rates. A rate that is given for a frequency is a weighted mean over the phonons within about 12% of it, each scaled to it as the fourth power (or within about 20% and as the square, for the pure crystal's). So near a sharp resonance it can be far from the rate at that very frequency. Mass and bonds interfere, so their separate parts don't add up to the whole. A resonance here is a frequency at which one scattering channel's phase shift rises through an odd multiple of π/2, where that channel scatters as strongly as it can. It may be sharp or very broad, and is counted only if the shift goes on by at least 0.1π before it falls back. The shifts are found with the crystal's spectrum smoothed over about 0.2% of its highest frequency, so a resonance that needs a sharper feature of that spectrum, such as a flat band's edge, isn't counted. In 200 tests on coarser grids of frequencies and wavevectors, 96% gave the same result within 3%. In the others the lowest resonance moved by up to 60%, or was found on only one grid.", "The pure crystal was relaxed in each method, at 0 K and with no thermal expansion. HSE06's was relaxed in r²SCAN with the hybrid's change in the forces and stress added, as found in a supercell of 64 atoms.", "Its harmonic force constants come from moving each atom by ±0.02 Å, in r²SCAN in a supercell of 216 atoms. HSE06's and PBEsol's are those, plus the method's own difference from r²SCAN in 64 atoms. Each supercell has one k-point, away from Γ, and a cutoff of 420 eV. The dipoles' long-range part has VASP's Born charges in PBEsol, and the electronic permittivity in r²SCAN from our DFT code.", "Its third- and fourth-order constants were fitted to the forces in small, randomly shaken supercells, in r²SCAN and in PBEsol. HSE06 has no fit of its own. It takes r²SCAN's, with the third order multiplied by 1.04, the ratio of the two methods' cubic forces in one shaken supercell.", "The conductivity is the lattice's alone, with three-phonon, four-phonon and natural isotope scattering, and is a mean over directions unless one is named. Relaxation times were summed over a mesh of 29,791 wavevectors, except in the three lowest branches, which our own script summed over 6,000 distinct ones that crowd towards Γ. There the three- and four-phonon rates are interpolated, with the three-phonon ones near Γ calculated on meshes two and four times as fine. For longer waves than were calculated, both are taken to fall as the square of the frequency. What the full solution of the Boltzmann equation adds to the relaxation times' result was taken from a mesh of 9,261 wavevectors, and the tunnelling between branches was added."], "known_error": "This method missed our pass mark against measurements at 300 K. For 11 impurities that give few free carriers, r²SCAN's added thermal resistivity is typically off by a factor of 1.6, either way, where the mark was 1.5. The worst three are off by 2.5 to 3, and the conductivity itself typically by 22%. Of 21 pairs of their samples that differ clearly, 15 are in the right order. A twelfth impurity gave no result. No interstitial is in that check. It's much worse for dopants that give free carriers. For five in Si, 3C-SiC and GaN, the measured added resistivity is typically four times r²SCAN's, and can be far more, probably because the carriers' own scattering is left out. So these values aren't those of a crystal with that many free carriers. The change in the force constants is cut off beyond the nearest atoms, in every method alike. Against r²SCAN's own forces for a frozen sound wave, on ten dopants, that put the bonds' part of the scattering off by about 10% in the middle of the acoustic band, and by a typical factor of 1.5 (2.7 at worst) at the lowest frequencies tested, either way. Against published calculations of 12 defects, r²SCAN's added resistivity is within 40% for nine. For three shallow dopants it's about two to four times smaller than theirs, which we haven't explained."}, "results": {"r²SCAN": {"mean_conductivity_at_300_K_without_free_carriers_W_per_m_K": {"pure": 452, "1e17 per cm³": 450, "1e18 per cm³": 438, "1e19 per cm³": 354, "1e20 per cm³": 170, "1e21 per cm³": 62.0}, "defects_per_cm3_that_lower_it_by": {"a tenth": 3.7e+18, "half": 4.9e+19}, "with_1e20_defects_per_cm3": {"fall_at_300_K_percent": 62, "added_thermal_resistivity_at_300_K_m_K_per_kW": 3.7, "conductivity_at_300_K_with_part_of_the_scattering_W_per_m_K": {"the change of the bonds alone, as if the guest had no mass": 227}, "other_conductivities_W_per_m_K": {"at 200 K": {"pure": 903, "with_defects": 280}, "at 400 K": {"pure": 297, "with_defects": 130}, "at 600 K": {"pure": 177, "with_defects": 94.5}, "with boundaries that limit free paths to 20 nm, at 300 K": {"pure": 34.1, "with_defects": 23.1}, "with boundaries that limit free paths to 100 nm, at 300 K": {"pure": 105, "with_defects": 48.2}, "with boundaries that limit free paths to 1000 nm, at 300 K": {"pure": 272, "with_defects": 94.2}}, "below_which_half_of_the_heat_is_carried_by_relaxation_times_at_300_K": {"frequency_THz": {"pure": 5.7}, "free_path_nm": {"pure": 540}}, "mean_scattering_rates_of_phonons_at_300_K_per_ns": {"1.5 THz": {"by_the_defects": 0.13, "by_their_bonds_alone": 0.043, "in_the_pure_crystal": 2.3}, "2 THz": {"by_the_defects": 0.41, "by_their_bonds_alone": 0.14, "in_the_pure_crystal": 4.8}, "3 THz": {"by_the_defects": 2.3, "by_their_bonds_alone": 0.75, "in_the_pure_crystal": 7.2}, "4 THz": {"by_the_defects": 8.3, "by_their_bonds_alone": 2.6, "in_the_pure_crystal": 6.8}, "6 THz": {"by_the_defects": 68, "by_their_bonds_alone": 22, "in_the_pure_crystal": 15}, "8 THz": {"by_the_defects": 210, "by_their_bonds_alone": 150, "in_the_pure_crystal": 36}}}, "lowest_resonance": {"frequency_THz": 8.3}, "the_guest's_neighbours": [{"to": "4 B", "distance_Å": 2.08, "stretching_constant_eV_per_Å2": 9.7}, {"to": "6 P", "distance_Å": 2.41, "stretching_constant_eV_per_Å2": 8.6}], "principal_stiffnesses_against_moving_that_atom_alone_eV_per_Å2": {"Ti": [29.2, 29.2, 29.2]}}, "HSE06": {"mean_conductivity_at_300_K_without_free_carriers_W_per_m_K": {"pure": 513, "1e17 per cm³": 511, "1e18 per cm³": 496, "1e19 per cm³": 395, "1e20 per cm³": 186, "1e21 per cm³": 68.2}, "defects_per_cm3_that_lower_it_by": {"a tenth": 3.4e+18, "half": 4.5e+19}, "with_1e20_defects_per_cm3": {"fall_at_300_K_percent": 64, "added_thermal_resistivity_at_300_K_m_K_per_kW": 3.4, "conductivity_at_300_K_with_part_of_the_scattering_W_per_m_K": {"the change of the bonds alone, as if the guest had no mass": 252}, "other_conductivities_W_per_m_K": {"at 200 K": {"pure": 1010, "with_defects": 306}, "at 400 K": {"pure": 339, "with_defects": 142}, "at 600 K": {"pure": 202, "with_defects": 103}, "with boundaries that limit free paths to 20 nm, at 300 K": {"pure": 35.3, "with_defects": 24.1}, "with boundaries that limit free paths to 100 nm, at 300 K": {"pure": 112, "with_defects": 51.2}, "with boundaries that limit free paths to 1000 nm, at 300 K": {"pure": 305, "with_defects": 101}}, "below_which_half_of_the_heat_is_carried_by_relaxation_times_at_300_K": {"frequency_THz": {"pure": 5.9}, "free_path_nm": {"pure": 550}}, "mean_scattering_rates_of_phonons_at_300_K_per_ns": {"1.5 THz": {"by_the_defects": 0.12, "by_their_bonds_alone": 0.038, "in_the_pure_crystal": 2.2}, "2 THz": {"by_the_defects": 0.39, "by_their_bonds_alone": 0.12, "in_the_pure_crystal": 4.2}, "3 THz": {"by_the_defects": 2.2, "by_their_bonds_alone": 0.66, "in_the_pure_crystal": 6.2}, "4 THz": {"by_the_defects": 7.9, "by_their_bonds_alone": 2.3, "in_the_pure_crystal": 6.6}, "6 THz": {"by_the_defects": 62, "by_their_bonds_alone": 19, "in_the_pure_crystal": 12}, "8 THz": {"by_the_defects": 180, "by_their_bonds_alone": 130, "in_the_pure_crystal": 32}}}, "lowest_resonance": {"frequency_THz": 8.5}, "the_guest's_neighbours": [{"to": "4 B", "distance_Å": 2.07, "stretching_constant_eV_per_Å2": 10.0}, {"to": "6 P", "distance_Å": 2.39, "stretching_constant_eV_per_Å2": 9.3}], "principal_stiffnesses_against_moving_that_atom_alone_eV_per_Å2": {"Ti": [30.2, 30.2, 30.2]}}, "PBEsol": {"mean_conductivity_at_300_K_without_free_carriers_W_per_m_K": {"pure": 475, "1e17 per cm³": 474, "1e18 per cm³": 461, "1e19 per cm³": 374, "1e20 per cm³": 180, "1e21 per cm³": 65.9}, "defects_per_cm3_that_lower_it_by": {"a tenth": 3.8e+18, "half": 5e+19}, "with_1e20_defects_per_cm3": {"fall_at_300_K_percent": 62, "added_thermal_resistivity_at_300_K_m_K_per_kW": 3.4, "conductivity_at_300_K_with_part_of_the_scattering_W_per_m_K": {"the change of the bonds alone, as if the guest had no mass": 245}, "other_conductivities_W_per_m_K": {"at 200 K": {"pure": 938, "with_defects": 295}, "at 400 K": {"pure": 314, "with_defects": 138}, "at 600 K": {"pure": 187, "with_defects": 99.3}, "with boundaries that limit free paths to 20 nm, at 300 K": {"pure": 33.5, "with_defects": 23.3}, "with boundaries that limit free paths to 100 nm, at 300 K": {"pure": 104, "with_defects": 49.7}, "with boundaries that limit free paths to 1000 nm, at 300 K": {"pure": 280, "with_defects": 98.5}}, "below_which_half_of_the_heat_is_carried_by_relaxation_times_at_300_K": {"frequency_THz": {"pure": 5.5}, "free_path_nm": {"pure": 600}}, "mean_scattering_rates_of_phonons_at_300_K_per_ns": {"1.5 THz": {"by_the_defects": 0.13, "by_their_bonds_alone": 0.039, "in_the_pure_crystal": 2.5}, "2 THz": {"by_the_defects": 0.43, "by_their_bonds_alone": 0.13, "in_the_pure_crystal": 4.5}, "3 THz": {"by_the_defects": 2.4, "by_their_bonds_alone": 0.69, "in_the_pure_crystal": 5.9}, "4 THz": {"by_the_defects": 8.7, "by_their_bonds_alone": 2.4, "in_the_pure_crystal": 6.4}, "6 THz": {"by_the_defects": 70, "by_their_bonds_alone": 26, "in_the_pure_crystal": 13}, "8 THz": {"by_the_defects": 180, "by_their_bonds_alone": 130, "in_the_pure_crystal": 41}}}, "lowest_resonance": {"frequency_THz": 8.4}, "the_guest's_neighbours": [{"to": "4 B", "distance_Å": 2.07, "stretching_constant_eV_per_Å2": 10.2}, {"to": "6 P", "distance_Å": 2.39, "stretching_constant_eV_per_Å2": 8.7}], "principal_stiffnesses_against_moving_that_atom_alone_eV_per_Å2": {"Ti": [29.7, 29.7, 29.7]}}}, "agreement": "At 300 K, 1e20 of these defects per cm³ lower the mean conductivity by 62% in r²SCAN, 64% in HSE06 and 62% in PBEsol. So the methods agree closely on the added resistivity, whose largest value is 1.07 times the smallest. The lowest resonance is at 8.3 THz in r²SCAN, 8.5 THz in HSE06 and 8.4 THz in PBEsol.", "structure": {"host": {"cell_in_Å": {"r²SCAN": {"a": 4.532}, "HSE06": {"a": 4.516}, "PBEsol": {"a": 4.521}}, "sites_in_r²SCAN": [["B", "4a", 0.0, 0.0, 0.0], ["P", "4c", 0.25, 0.25, 0.25]], "starting_structure": "a measured one from the Crystallography Open Database"}, "the_guest's_place_in_r²SCAN_as_fractions_of_the_cell": [0.25, 0.25, 0.75], "nearby_atoms_in_r²SCAN_in_Å_from_the_guest_with_x_along_a_and_y_in_the_plane_of_a_and_b": [["Ti", 0.0, 0.0, 0.0], ["B", -1.2, -1.2, 1.2], ["B", 1.2, 1.2, 1.2], ["B", -1.2, 1.2, -1.2], ["B", 1.2, -1.2, -1.2], ["P", 0.0, 0.0, 2.41], ["P", -2.41, 0.0, 0.0], ["P", 0.0, 2.41, 0.0], ["P", 0.0, -2.41, 0.0], ["P", 2.41, 0.0, 0.0], ["P", 0.0, 0.0, -2.41]]}, "notes": {"on all the methods": ["These values are for this defect alone, spread at random, with no clusters or precipitates. The higher concentrations may be far more than the crystal can dissolve.", "A charged defect comes with free carriers or with other defects that balance its charge, and their own scattering is left out, as is any heat that carriers conduct. For a shallow dopant, the free carriers can scatter more than the dopant does.", "Scattering by the defect's spin, or by its hopping between equivalent distortions, is left out.", "Spin–orbit coupling is left out.", "In r²SCAN, the added resistivity at 1e20 per cm³ changes by 0.21% without the finest mesh of wavevectors, by relaxation times.", "The pure crystal's own force constants and scattering rates were calculated once beforehand, in 77 core-hours, which the runs below leave out.", "VASP prints its BRMIX warning once in a charged cell's first, rough run, since that starts from neutral atoms' density. That one is harmless."]}, "run_times": ["r²SCAN relaxation in VASP, 2 runs (65 to 217 atoms): 305 to 653 s each on 32 vCPUs (AMD EPYC).", "r²SCAN relaxation in VASP (65 atoms): 54 s on 16 vCPUs (Intel Xeon).", "r²SCAN force constants in VASP (65 atoms): 707 s on 16 vCPUs (AMD EPYC).", "the change in the force constants, and the supercell's stability, 4 runs: 2 to 4 s each on 4 vCPUs (AMD EPYC, Intel Xeon).", "r²SCAN force constants in VASP, 3 runs (217 atoms): 825 to 1,319 s each on 32 vCPUs (AMD EPYC, Intel Xeon).", "the T-matrix, and the Boltzmann equation in phono3py, 3 runs: 260 to 359 s each on 16 vCPUs (AMD EPYC, Intel Xeon).", "the scattering's phase shifts, for any resonances, 3 runs: 87 to 107 s each on 16 vCPUs (AMD EPYC).", "HSE06 relaxation in VASP (65 atoms): 383 s on 16 vCPUs (AMD EPYC).", "HSE06 single point, with the orbitals' phases, in VASP (65 atoms): 169 s on 16 vCPUs (Intel Xeon).", "HSE06 force constants in VASP (65 atoms): 1,777 s on 16 vCPUs (Intel Xeon).", "PBEsol relaxation in VASP (65 atoms): 63 s on 16 vCPUs (AMD EPYC).", "PBEsol force constants in VASP (65 atoms): 272 s on 16 vCPUs (Intel Xeon)."]}